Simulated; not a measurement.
{"formula": "SnTaO3", "space_group": "C2", "property": "point defect", "of": {"defect": "F on O's site", "site": ["O", "4c", 0.1517, 0.6284, 0.3395]}, "method": {"name": "r²SCAN supercell at one k-point, searched from several starting structures in PBEsol, corrected for its size, and set against HSE06's band edges", "program": "VASP 6.6.1, with our DFT code for the band edges and the permittivity, and pydefect 0.10.1 for the correction", "known_error": "Twenty donors' levels were 0.15 eV from measured ones on average, but the seven deeper than 0.1 eV were 0.4 off and the worst 1.4; formation energies were 0.5 eV off for Schottky and Frenkel pairs, nearly all in halides, and a like calculation of neutral oxygen vacancies was 0.8 eV off; those tests had no host whose gap r²SCAN closes."}, "notes": ["The values leave out spin–orbit coupling."], "caution": "Some of these results are doubtful; see the notes after them.", "values": {"stable_charges": [1, 0], "further_charges_may_be_stable": true, "transition_levels": [{"charges": "+1/0", "above_valence_band_eV": 0.06, "below_conduction_band_eV": 0.0, "kind": "shallow donor"}], "formation_energy_with_fermi_level_at_valence_band_top_eV": {"+1": -0.63, "0": -0.57}, "formation_energy_with_fermi_level_in_mid_gap_eV": -0.6, "growth_for_these_energies": {"favours_the_defect": "most", "chemical_potentials_from_elements_at_0_K_eV": {"F": -3.61, "O": -2.83}, "in_equilibrium_with": ["the phases into which the crystal would decompose, in its place", "elemental Sn", "solid SnTa₂O₆ from the Materials Project", "solid TaO₂F from our own calculations"]}}, "structure": {"cell": {"a": 5.303, "b": 9.185, "c": 7.049, "beta": 103.35}, "sites": [["Sn", "2a", 0, 0, 0], ["Sn", "2a", 0, 0.3326, 0], ["Ta", "2b", 0, 0.1632, 0.5], ["Ta", "2b", 0, 0.5016, 0.5], ["O", "4c", 0.0486, 0.3298, 0.3336], ["O", "4c", 0.1436, 0.0267, 0.3299], ["O", "4c", 0.1517, 0.6284, 0.3395]], "relaxed_in": "r²SCAN", "starting_structure": "a calculated one from the Alexandria database"}, "ground_state": {"method": "r²SCAN", "program": "our DFT code", "energy_above_hull_meV_per_atom": 108, "magnetic_order": "none"}, "notes_on_the_results": {"notes": ["Its formation energy is below zero at every Fermi level, so either the crystal takes up this defect in bulk, or a competing phase that would limit it isn't listed.", "Charges from +1 to −1 were calculated, in a supercell of 60 atoms whose images lie 9.7 Å apart. There, at one mean-value k-point, away from Γ, VASP relaxed twelve defect structures with PBEsol, and then, with r²SCAN, the best at each charge that the defect held. A relaxation stops, often at its first step in the second functional, once it is predicted to gain under 4 meV more in the first or 8 meV in the second, and that gain is counted. One that runs out of steps may have up to 50 meV left. The size correction (after Kumagai and Oba) uses a static permittivity of 34 to 53 by axis, from our DFT code's perturbation theory with r²SCAN. That functional gives this crystal next to no gap, so the permittivity is a rough one, from a coarse k-mesh that avoids the points of high symmetry. Of three sites it is on the one that is lowest at a charge of +1, by 0.26 and 0.29 eV in PBEsol. Its other charges were started only there, and on another site its levels may differ.", "Aligned by the mean electrostatic potential, HSE06's valence-band top lies 0.12 eV below r²SCAN's, and its conduction-band bottom 0.08 eV below r²SCAN's, whose gap is 0.02 eV with the supercell's settings. Since its bands meet or nearly do, r²SCAN's edges needn't be the same states as HSE06's, so whatever rests on them is rough. Unless it is said below, a deep level stays put while those edges move, so its depth changes by that edge's shift.", "The level (+1/0) is shallow: no deeper state of its electron was found by a search that began in PBEsol, and a hydrogen-like model with a calculated band mass of 0.11 free-electron masses binds it by under 0.01 eV.", "At a charge of +1, it has 2 Ta at 2.11 to 2.14 Å and 1 O at 2.48 Å, where O had 2 Ta at 1.92 to 1.96 Å and 1 O at 2.51 Å.", "These energies put the crystal 108 meV per atom above its competing phases of other formulas, so it is taken as level with them, which narrows the chemical potentials' range or fixes them.", "At a charge of −1 the extra electrons spread widely from each of the search's usual starting structures that settled in PBEsol, whose conduction band lies too low. So four distorted starting structures were relaxed again at a k-point where that band lies 0.21 eV higher. None gave a settled structure with those electrons localised in the gap. A DX centre isn't ruled out.", "F₂ and O₂ are taken as no richer than at 1000 K and 1 bar, and all else is at 0 K. No growth is in equilibrium with so unstable a crystal. Its own atoms' chemical potentials are on average 0.11 eV higher than those that are used, and one element's may be many times that, which would shift the formation energies, but not the levels.", "The level (+1/0) lies so near the valence-band top that the charge +1 may not be stable. With so narrow a gap in r²SCAN the bands are far from parabolic, so the band mass is rough, and so is a shallow level's depth. Only the nearest neighbours are listed, so longer bonds may be left out.", "The remaining notes are on the crystal's structure and ground state.", "The ground state's bands, in r²SCAN, touch or overlap only slightly, and that functional can close a real gap."]}, "run_times": {"this_property": ["Our DFT code, r²SCAN single point (10 atoms, 75 k-points): 5 s on 4 vCPUs (AMD EPYC 9R45).", "Our DFT code, HSE06 single point with band energies, 6 runs (10 atoms, 80 k-points): from 72 s (bands at 1 k-point) to 3.9 min (bands at 10 k-points) on 16 vCPUs, summing to 16 min.", "Our DFT code, HSE06 single point (10 atoms, 80 k-points): 64 s on 16 vCPUs (AMD EPYC).", "Our DFT code, r²SCAN single point with band energies (10 atoms, 147 k-points, bands at 4 k-points): 10 s on 4 vCPUs (AMD EPYC).", "Our DFT code, r²SCAN DFPT permittivity and Born charges with their ground state (10 atoms, 45 k-points): 6.4 min on 4 vCPUs (Intel Xeon 6975P-C).", "Our DFT code, r²SCAN DFPT Γ-point phonons with their ground state (10 atoms, 45 k-points): 38 min on 4 vCPUs (Intel Xeon Platinum 8488C).", "pydefect, finite-size charge corrections, 11 runs: 2 to 4 s each on 4 vCPUs, summing to 28 s.", "Its runs, timed or not, include those on the perfect crystal, and any on an element, but not those behind its hull of competing phases."]}}